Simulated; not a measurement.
{"formula": "(NH4)2PdBr6", "space_group": "Fm-3m", "property": "refractive index and optical absorption", "method": {"name": "r²SCAN+rVV10 by independent particles, moved to HSE06's gap, without excitons, local fields, phonons or spin–orbit coupling", "program": "dft", "known_error": "In our tests on three crystals of molecules or rare-gas atoms the refractive index was 6 to 9% too high, partly because their relaxed cells are denser than the measured ones."}, "notes": ["The onsets rest on HSE06's gap, which is too narrow in such crystals, and leave out excitons, which lower a real edge and so take back much of that error, or reverse it. In our two tests, that gap lay 0.3 and 0.4 eV above the measured edge of absorption."], "caution": "Some of these results are doubtful; see the notes after them.", "values": {"refractive_index_at_long_wavelengths": 2.39, "electronic_permittivity": 5.73, "refractive_index_at_589_nm": 3.19, "abbe_number": null, "onset_of_direct_absorption_at_1_per_μm_eV": 1.82, "onset_above_band_gap_eV": 0.64, "onset_of_direct_absorption_at_10_per_μm_eV": 2.05, "direct_absorption_at_589_nm_per_μm": 11, "efficiency_of_an_ideal_solar_cell_0.5_μm_thick_by_direct_absorption_percent": 15.4}, "structure": {"cell": {"a": 10.231}, "sites": [["N", "8c", 0.25, 0.25, 0.25], ["H", "32f", 0.3079, 0.3079, 0.3079], ["Pd", "4a", 0, 0, 0], ["Br", "24e", 0.2426, 0, 0]], "relaxed_in": "r²SCAN+rVV10", "starting_structure": "a calculated one, made by putting other elements into a structure from the Materials Project or the Crystallography Open Database and relaxing it with the learned potential PET-OMat"}, "ground_state": {"method": "r²SCAN+rVV10", "program": "dft", "energy_above_hull_meV_per_atom": 8, "magnetic_order": "none"}, "notes_on_the_results": {"notes": ["Every transition is moved up by 0.71 eV, which makes the least direct gap 1.20 eV, as in HSE06. The band gap in HSE06 is 1.18 eV, and without phonons nothing is absorbed between the two.", "The transition across r²SCAN+rVV10's least direct gap, at X, is forbidden or nearly so: its Kane energy 2|p|²/m is under 0.01 eV. The first transition at that point whose mean Kane energy is 1 eV or more lies 0.65 eV higher.", "Direct absorption that is under 1 per μm, but can still matter in a thick piece, begins at the least direct gap of 1.20 eV.", "Up to 8 eV, the mean ε₂, smoothed by 0.1 eV, has peaks of 9.2 at 2.5 eV and 4.7 at 4.2 eV.", "Light of 589 nm lies above the direct gap, so the index there is the real part of a complex one, which we haven't tested and which can change fast with the wavelength. The index doesn't rise from 656 nm to 486, where it is 3.17 and 2.70, so it has no Abbe number.", "Sunlight (AM1.5G) offers 41.2 mA/cm² above the band gap of 1.18 eV, of which a film 500 nm thick on a mirror, with no reflection at its front, absorbs 19.5. With only the radiative loss of a perfect absorber with that gap, a film's efficiency would be 15.4%. That is as uncertain as the absorption near the edge.", "The shift exceeds the gap that it corrects, so the strength of the absorption near the edge is uncertain.", "Spin–orbit coupling, which is left out, narrows the band gap by 0.07 eV, and may move the onsets by as much.", "The remaining notes are on the crystal's structure and ground state.", "The crystal lies 8 meV per atom above another structure of this formula, one built by analogy with a form of N₂H₈PdCl₆, in space group P2_1/c.", "In r²SCAN+rVV10, a gap as narrow as this crystal's is often half the real one, or less."]}, "run_times": {"this_property": ["HSE06 single point (17 atoms, 4×4×4 k-mesh): 16 s on 16 vCPUs (AMD EPYC).", "r²SCAN+rVV10 single point with independent-particle optics (17 atoms, 5×5×5 k-mesh, 100 bands, k·p interpolation between the k-points): 33 s on 4 vCPUs (Intel Xeon).", "r²SCAN+rVV10 single point with independent-particle optics (17 atoms, 5×5×5 k-mesh, 1 k-point for the optics, 26 empty bands): 20 s on 4 vCPUs (Intel Xeon).", "Together these used 7.8 vCPU-minutes."]}}